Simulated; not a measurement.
{"material": "amorphous SiO₂/largely crystalline HfO₂ with an oxide layer of 75% Be and 25% Li", "family": "dipole layers between amorphous silica and largely crystalline hafnia", "design": {"dopant": "Li", "codopant": "Be", "share": 75}, "added_cations_1e14_per_cm2": {"Be": 5.44, "Li": 1.81}, "method": "Learned potentials made this structure. NEP89 quenched the two films, and PET-MAD relaxed them, and then, with every mass set to 25 u, melted the middle of the stack at 5000 K, held it at 3200 K for 4.5 ps, cooled it to 1400 K in 9 ps and then to 100 K, and relaxed it. r²SCAN at 500 eV (PAW, Γ point, dipole correction) then relaxed it for up to 12 steps, towards 0.12 eV/Å. Atoms tagged 0 stayed where the potentials put them, and those tagged 2 moved as one body. The undoped stacks' and crystalline oxides' values were calculated beforehand in the DFT code, with the same PAW files. A threshold shift is the vacuum step of a blank, which is the same stack with a layer of HfO₂, less this stack's.", "check_against_measurements": "This method missed its check: for six elements, differences between mean shifts were 0.32 V off, where 0.25 was allowed and predicting no change gives 0.44. That supports a large change's direction, and not its size. The other quantities are unchecked. No measured shift was compared for Be. No measured shift was compared for Li.", "limits": "There is no silicon channel, gate metal or fixed charge, and the layer was put at the interface by hand. The potentials have no explicit long-range electrostatics. PET-MAD's energies favour large dipoles more than r²SCAN's do, so it probably exaggerates differences between layers. The slab's free faces can set its gap. The melt's height is fixed by an assumed volume for each oxide, which the added thickness mostly repeats.", "note": "This is one small glass. Its step scatters from glass to glass by 0.6 to 1.2 V, depending on the layer, so only the mean of many is a prediction. A state's shares are as the DFT code divides it among the atoms, and another division would give other shares.", "zero_of_the_shifts": "The blank only adds HfO₂ to HfO₂, which should shift nothing, yet its vacuum step lies 0.26 ± 0.05 V from that of the stack with no layer, for an unknown cause. So the zero of these shifts is unsure by about that much, and those from the blank were mostly more negative than the measured ones. This layer's mean shift is negative from the blank and positive from the stack with no layer, so the calculation doesn't show which way it moves a threshold.", "threshold_shift_of_all_cells_V": {"mean": -0.21, "standard_error": 0.079, "cells": 128, "mean_from_the_stack_with_no_layer": 0.055}, "r2SCAN": {"vacuum_step_hafnia_less_silica_eV": -1.837, "slab_gap_eV": 3.823, "highest_filled_state_shares": {"O": 0.94, "Si": 0.03, "Hf": 0.0, "Be": 0.03, "Li": 0.0}, "lowest_empty_state_shares": {"O": 0.45, "Si": 0.0, "Hf": 0.55, "Be": 0.0, "Li": 0.0}, "threshold_shift_V": 0.415, "largest_force_left_eV_per_angstrom": 0.074, "dopants": {"Be": {"effective_coordination_number": 2.96, "oxygen_bond_angstrom": 1.547, "share_of_its_oxygens_on_Si": 1.0, "share_of_its_oxygens_on_Hf": 0.07}, "Li": {"effective_coordination_number": 3.26, "oxygen_bond_angstrom": 2.006, "share_of_its_oxygens_on_Si": 1.0, "share_of_its_oxygens_on_Hf": 0.25}}, "Si_O_Si_bridges": 37, "oxygens_on_one_Si": 22, "O_O_bonds": 0}, "structure_from_the_learned_potentials": {"cell_angstrom": [10.5, 10.5, 28.0], "elements": "O O Si O O O O O O Si Si O Si Si Si O O O Si O O O Si O O O Si Si O O Si O O O Si O Si O O Si O O O O O Si O Si O Si Si O O Si Si Si O O O O O Si O O O O Si Si O O O O Hf Hf O Hf O O Hf O Hf O O Hf Hf O Hf O Hf O O O O O O Hf O O O O O Hf O Hf O O Hf Hf O O Hf O O O O O O O O O Hf O O O O Hf O O Hf Hf Hf O O Hf O Hf Hf O O O O O Hf O O O O Be O Be O Be O O Be Li Be Li Be", "tags": "100001000111110101000100000111101001000111011101100111001001000100101010111212121111222121222211111122111121212122212122121122121111222222221122111111111111111", "positions_angstrom": [[5.16, 4.431, 10.352], [2.27, 1.735, 8.617], [4.449, 5.534, 6.419], [8.019, 7.15, 5.426], [8.524, 3.012, 6.651], [2.101, 6.208, 11.292], [5.318, 6.712, 5.678], [0.569, 9.319, 8.867], [6.514, 10.289, 7.917], [3.056, 0.807, 9.717], [8.209, 7.486, 15.411], [5.915, 9.198, 10.093], [9.716, 1.678, 12.849], [2.111, 0.529, 12.662], [6.81, 8.898, 8.734], [10.009, 5.732, 13.212], [5.598, 1.404, 6.054], [8.35, 8.956, 9.329], [6.651, 0.181, 6.319], [6.735, 7.722, 7.624], [9.37, 0.597, 8.07], [7.501, 3.536, 11.192], [8.494, 4.187, 7.764], [1.124, 5.967, 8.542], [9.398, 8.479, 7.117], [2.342, 7.92, 7.395], [1.857, 1.486, 7.029], [9.602, 6.778, 11.991], [4.601, 1.101, 10.093], [5.082, 4.377, 15.03], [0.232, 6.353, 14.535], [7.057, 4.287, 8.464], [6.059, 5.224, 12.66], [2.818, 5.676, 6.325], [5.484, 4.293, 8.809], [3.637, 5.615, 13.678], [4.62, 2.615, 6.552], [8.17, 0.663, 5.882], [8.886, 5.684, 7.347], [5.863, 0.256, 10.69], [2.114, 9.47, 12.939], [7.232, 1.003, 10.425], [1.88, 10.378, 6.797], [6.133, 8.554, 18.45], [10.076, 6.137, 10.569], [1.102, 5.546, 10.175], [4.791, 5.529, 8.014], [3.927, 5.568, 15.348], [5.592, 0.354, 12.337], [1.972, 9.331, 8.03], [1.638, 6.504, 7.075], [10.227, 8.227, 12.349], [0.729, 1.201, 13.175], [6.052, 3.994, 11.611], [9.27, 1.555, 6.747], [6.573, 7.714, 6.004], [7.998, 6.736, 11.879], [0.367, 1.914, 6.47], [4.869, 4.063, 5.819], [5.844, 1.739, 14.591], [4.868, 2.918, 8.153], [9.285, 6.987, 6.465], [3.149, 9.836, 9.022], [8.403, 10.271, 17.042], [9.59, 3.572, 8.792], [6.321, 9.27, 5.532], [4.938, 1.54, 13.251], [9.541, 9.507, 8.373], [2.21, 0.876, 11.076], [3.066, 2.214, 6.232], [5.038, 3.07, 12.549], [0.346, 6.641, 6.074], [4.23, 3.529, 18.755], [8.181, 5.222, 18.216], [10.345, 2.57, 17.09], [3.135, 0.734, 21.036], [6.812, 0.567, 18.939], [8.385, 9.826, 20.558], [4.959, 10.279, 18.195], [6.634, 7.421, 22.571], [8.418, 1.591, 18.114], [7.462, 3.316, 18.353], [10.107, 5.442, 18.673], [6.18, 3.281, 16.348], [10.134, 5.982, 21.048], [3.131, 4.608, 22.521], [8.388, 3.317, 22.144], [7.739, 8.903, 14.757], [4.886, 8.569, 22.142], [7.45, 6.407, 14.528], [1.386, 7.098, 20.755], [4.883, 1.852, 20.751], [4.885, 7.1, 20.753], [3.133, 9.858, 22.504], [3.607, 8.63, 18.364], [8.183, 8.893, 18.459], [5.054, 2.133, 17.56], [1.415, 10.355, 17.268], [8.603, 0.629, 13.42], [10.038, 8.449, 18.846], [10.133, 7.42, 22.57], [3.135, 5.981, 21.048], [5.658, 10.25, 16.362], [1.486, 5.317, 17.689], [7.909, 2.047, 16.1], [10.099, 0.939, 19.016], [6.634, 5.984, 21.045], [9.498, 3.541, 15.568], [10.139, 2.167, 22.564], [2.325, 3.354, 18.212], [8.385, 8.572, 22.142], [0.255, 5.149, 15.666], [8.39, 4.576, 20.565], [1.389, 1.852, 20.746], [1.38, 9.823, 20.557], [7.958, 4.588, 16.28], [6.637, 9.864, 22.514], [4.552, 6.843, 16.117], [4.89, 9.824, 20.558], [10.14, 4.61, 22.522], [1.345, 1.551, 18.218], [3.135, 2.164, 22.571], [6.621, 6.135, 19.007], [1.062, 3.966, 10.413], [4.88, 4.574, 20.565], [4.884, 3.317, 22.146], [3.255, 5.759, 18.897], [6.635, 4.61, 22.516], [4.847, 6.97, 18.088], [7.238, 0.229, 15.27], [1.462, 8.778, 18.425], [5.232, 4.683, 17.556], [8.383, 7.1, 20.753], [10.137, 0.732, 21.038], [6.635, 2.17, 22.567], [1.385, 8.567, 22.142], [6.635, 0.735, 21.039], [3.137, 7.418, 22.574], [10.134, 9.862, 22.513], [8.386, 1.851, 20.751], [1.507, 7.193, 17.315], [3.206, 0.886, 18.958], [1.388, 3.316, 22.144], [1.385, 4.572, 20.562], [9.838, 7.529, 15.17], [2.711, 4.931, 16.132], [9.613, 2.08, 11.218], [7.183, 6.226, 13.072], [3.366, 1.268, 13.444], [2.481, 6.212, 12.777], [1.57, 7.029, 13.865], [10.371, 3.124, 10.07], [8.076, 7.279, 17.054], [9.48, 3.023, 13.73], [4.872, 4.61, 13.496], [8.776, 9.3, 13.047], [1.14, 8.363, 12.997], [8.409, 5.134, 10.367], [8.086, 2.142, 10.813]]}, "structure_after_r2SCAN": {"cell_angstrom": [10.5, 10.5, 28.0], "elements": "O O Si O O O O O O Si Si O Si Si Si O O O Si O O O Si O O O Si Si O O Si O O O Si O Si O O Si O O O O O Si O Si O Si Si O O Si Si Si O O O O O Si O O O O Si Si O O O O Hf Hf O Hf O O Hf O Hf O O Hf Hf O Hf O Hf O O O O O O Hf O O O O O Hf O Hf O O Hf Hf O O Hf O O O O O O O O O Hf O O O O Hf O O Hf Hf Hf O O Hf O Hf Hf O O O O O Hf O O O O Be O Be O Be O O Be Li Be Li Be", "tags": "100001000111110101000100000111101001000111011101100111001001000100101010111212121111222121222211111122111121212122212122121122121111222222221122111111111111111", "positions_angstrom": [[5.131, 4.45, 10.333], [2.27, 1.735, 8.617], [4.449, 5.534, 6.419], [8.019, 7.15, 5.426], [8.524, 3.012, 6.651], [2.068, 6.285, 11.205], [5.318, 6.712, 5.678], [0.569, 9.319, 8.867], [6.514, 10.289, 7.917], [3.062, 0.809, 9.706], [8.14, 7.59, 15.221], [5.899, 9.176, 10.086], [9.708, 1.742, 12.751], [2.068, 0.558, 12.634], [6.81, 8.898, 8.734], [9.917, 5.791, 13.114], [5.598, 1.404, 6.054], [8.349, 8.963, 9.332], [6.651, 0.181, 6.319], [6.735, 7.722, 7.624], [9.37, 0.597, 8.07], [7.472, 3.484, 11.138], [8.494, 4.187, 7.764], [1.124, 5.967, 8.542], [9.398, 8.479, 7.117], [2.342, 7.92, 7.395], [1.857, 1.486, 7.029], [9.521, 6.808, 11.867], [4.607, 1.099, 10.077], [4.978, 4.437, 14.88], [0.159, 6.43, 14.414], [7.057, 4.287, 8.464], [6.052, 5.185, 12.593], [2.818, 5.676, 6.325], [5.484, 4.293, 8.809], [3.621, 5.726, 13.509], [4.62, 2.615, 6.552], [8.17, 0.663, 5.882], [8.886, 5.684, 7.347], [5.849, 0.232, 10.679], [2.019, 9.5, 12.884], [7.231, 0.951, 10.42], [1.88, 10.378, 6.797], [6.073, 8.657, 18.274], [10.038, 6.121, 10.492], [1.079, 5.551, 10.147], [4.791, 5.529, 8.014], [3.877, 5.677, 15.179], [5.55, 0.348, 12.327], [1.972, 9.331, 8.03], [1.638, 6.504, 7.075], [10.133, 8.265, 12.217], [0.703, 1.267, 13.139], [6.031, 3.953, 11.559], [9.27, 1.555, 6.747], [6.573, 7.714, 6.004], [7.923, 6.72, 11.705], [0.367, 1.914, 6.47], [4.869, 4.063, 5.819], [5.804, 1.842, 14.493], [4.868, 2.918, 8.153], [9.285, 6.987, 6.465], [3.149, 9.836, 9.022], [8.371, 10.382, 16.843], [9.59, 3.572, 8.792], [6.321, 9.27, 5.532], [4.874, 1.563, 13.188], [9.541, 9.507, 8.373], [2.209, 0.904, 11.057], [3.066, 2.214, 6.232], [4.952, 3.06, 12.443], [0.346, 6.641, 6.074], [4.177, 3.603, 18.557], [8.125, 5.341, 18.005], [10.284, 2.71, 16.916], [3.074, 0.841, 20.813], [6.767, 0.667, 18.722], [8.324, 9.932, 20.334], [4.901, 10.383, 17.971], [6.573, 7.527, 22.348], [8.371, 1.705, 17.921], [7.409, 3.426, 18.144], [10.043, 5.576, 18.489], [6.127, 3.37, 16.166], [10.074, 6.088, 20.824], [3.07, 4.714, 22.298], [8.327, 3.424, 21.921], [7.69, 8.998, 14.551], [4.825, 8.675, 21.918], [7.371, 6.512, 14.358], [1.325, 7.204, 20.532], [4.823, 1.959, 20.527], [4.824, 7.206, 20.53], [3.072, 9.964, 22.281], [3.546, 8.746, 18.13], [8.12, 9.002, 18.25], [5.016, 2.213, 17.385], [1.348, 10.483, 17.019], [8.57, 0.721, 13.306], [9.982, 8.574, 18.632], [10.072, 7.526, 22.347], [3.074, 6.087, 20.824], [5.623, 10.31, 16.161], [1.426, 5.436, 17.507], [7.875, 2.153, 15.919], [10.057, 1.053, 18.802], [6.573, 6.091, 20.821], [9.421, 3.641, 15.395], [10.078, 2.274, 22.341], [2.284, 3.465, 17.985], [8.324, 8.678, 21.919], [0.174, 5.244, 15.554], [8.329, 4.683, 20.341], [1.328, 1.958, 20.522], [1.32, 9.93, 20.334], [7.879, 4.698, 16.079], [6.576, 9.97, 22.29], [4.53, 6.946, 15.927], [4.83, 9.931, 20.335], [10.079, 4.716, 22.298], [1.287, 1.67, 17.973], [3.074, 2.271, 22.348], [6.56, 6.228, 18.792], [1.065, 3.976, 10.422], [4.82, 4.68, 20.342], [4.824, 3.423, 21.922], [3.19, 5.886, 18.694], [6.575, 4.717, 22.292], [4.791, 7.082, 17.896], [7.216, 0.317, 15.097], [1.401, 8.911, 18.181], [5.153, 4.763, 17.37], [8.323, 7.207, 20.53], [10.076, 0.839, 20.814], [6.574, 2.277, 22.344], [1.324, 8.674, 21.919], [6.574, 0.841, 20.816], [3.077, 7.524, 22.35], [10.074, 9.968, 22.289], [8.326, 1.958, 20.528], [1.437, 7.311, 17.106], [3.139, 0.992, 18.74], [1.327, 3.423, 21.92], [1.324, 4.679, 20.339], [9.773, 7.624, 15.016], [2.63, 5.083, 15.936], [9.618, 2.075, 11.118], [7.117, 6.257, 12.918], [3.318, 1.27, 13.444], [2.445, 6.312, 12.667], [1.499, 7.079, 13.74], [10.386, 3.128, 10.044], [7.994, 7.391, 16.861], [9.465, 3.122, 13.562], [4.793, 4.66, 13.356], [8.703, 9.397, 12.856], [1.039, 8.4, 12.882], [8.373, 5.108, 10.308], [8.081, 2.113, 10.737]]}, "run_times": ["melt and quench of 2 cells with the learned potential PET-MAD, 64 runs (159 atoms): 2,230 to 5,603 s each on 4 vCPUs (AMD EPYC, Intel Xeon).", "r²SCAN relaxation, 128 runs (159 atoms): 107 to 1,411 s each on 16 vCPUs (AMD EPYC, Intel Xeon).", "HSE06 single point, 4 runs (159 atoms): 487 to 757 s each on 16 vCPUs (AMD EPYC, Intel Xeon)."]}